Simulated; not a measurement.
{"formula": "TlPF6", "space_group": "R-3m", "property": "relaxed structure and formation energy", "method": {"name": "r²SCAN", "program": "our DFT code", "known_error": "On oxides and halides in our tests, it missed measured formation enthalpies by 0.07 eV per atom and volumes by 1% on average. Its competing phases and elements may have used any of our builds. Put on one zero, their energies agreed within 0.13 meV per atom in nine of ten, but about one magnetic run in fifty ended in another state."}, "notes": ["A learned potential took the relaxation's first steps, and DFT finished it. No distortion of lower symmetry was looked for, except any that an order of spins or orbitals brings, so the crystal may be unstable against one.", "The values with spin–orbit coupling rest on a further run, with no atom moved. All the others leave it out. In our tests on six compounds, our DFT code and VASP differed by 0.01 eV per atom on average in the coupling's effect on the formation energy.", "The hull is built from a list of measured and predicted phases of these elements, in the same method. Most of those were relaxed by a learned potential and then loosely by DFT, which in a few left the potential's cell as it was.", "Without spin–orbit coupling, which lowers free atoms of Tl, Pb, Bi and Po, the cohesive energy is too high.", "The formation energy is relative to hcp Tl, black P (measured enthalpies usually start from red P or else from white P, which lies higher) and F₂ molecules.", "The relaxed crystal is itself among the listed phases, one from the Materials Project.", "Without spin–orbit coupling, the gap in r²SCAN of a halide of Tl or Pb is typically about 10% too narrow.", "With spin–orbit coupling a gap in r²SCAN is usually too narrow, so it needn't be nearer the real one than the gap without."], "values": {"formation_energy_eV_per_atom": -2.706, "energy_above_hull_meV_per_atom": 0, "cohesive_energy_eV_per_atom": 4.05, "band_gap_eV": 6.4, "gap_is_direct": false, "least_direct_gap_eV": 6.77, "density_g_per_cm3": 4.85, "volume_Å3_per_atom": 14.94, "magnetic_order": "none", "formation_energy_with_spin_orbit_eV_per_atom": -2.679, "band_gap_with_spin_orbit_eV": 6.03, "least_direct_gap_with_spin_orbit_eV": 6.34, "dimensions_of_bonding": 3, "is_polar": false, "nearest_neighbours_Å": {"P–F": 1.62, "Tl–F": 3.06}, "neighbours": {"Tl": "12 F at 3.06 Å", "P": "6 F at 1.62 Å", "F": "1 P at 1.62 Å and 2 Tl at 3.06 Å"}, "lowest_mixture_of_other_formulas": [{"formula": "PF5", "space_group": "P6_3/mmc", "share_of_atoms": 0.75, "formation_energy_eV_per_atom": -2.794, "structure_is_from": "the Materials Project"}, {"formula": "TlF", "space_group": "Pbcm", "share_of_atoms": 0.25, "formation_energy_eV_per_atom": -1.882, "structure_is_from": "the Materials Project"}], "energy_above_that_mixture_meV_per_atom": -139}, "measured": ["Measured on TlPF6 (cubic, Fm-3m): density 4.6 g/cm³.", "Measured on TlPF6 (phase not stated): density 4.6 g/cm³ (298 K).", "Measured on TlPF6 (Pa-3): volume 15.64 Å³/atom (diffraction)."], "structure": {"cell": {"a": 5.356, "c": 14.43}, "sites": [["Tl", "3a", 0, 0, 0], ["P", "3b", 0, 0, 0.5], ["F", "18h", 0.1425, 0.8575, 0.4353]], "relaxed_in": "r²SCAN", "before_relaxation": {"source": "a calculated one from the Materials Project", "space_group": "R-3m", "cell": {"a": 5.312, "c": 14.274}, "sites": [["Tl", "3a", 0, 0, 0], ["P", "3b", 0, 0, 0.5], ["F", "18h", 0.1439, 0.8561, 0.4346]]}}, "notes_on_the_results": {"notes": ["Through its 12 F, Tl shares edges with 6 Tl and 6 P. Through its 6 F, P shares edges with 6 Tl.", "Another structure of this formula, one from the Materials Project in space group Pa-3, lies 2 meV per atom below the crystal, which counts as a tie, and has nearly the same volume.", "No moments survive from a start with parallel spins.", "The band gap is indirect, from the zone-boundary point k = (0.5, 0, 0.5) to the zone-boundary point k = (0, 0, 1.5). The least direct gap lies at the zone-boundary point k = (0, 0, 1.5). Here k is in the reciprocal axes of the conventional cell."]}, "run_times": {"relaxation_and_ground_state": ["Our DFT code, r²SCAN single point, 2 runs (8 atoms): 6 s (108 k-points, spin-polarised) and 7 s (4×4×4 k-mesh) on 4 vCPUs.", "Our DFT code, r²SCAN relaxation, 2 runs (8 atoms): 10 s (7×7×7 k-mesh, 2 steps) and 15 s (108 k-points, 5 steps) on 4 vCPUs.", "Our DFT code, r²SCAN single point with band energies, 2 runs (8 atoms, 108 k-points): 8 s (bands at 27 k-points) and 11 s (bands at 67 k-points) on 4 vCPUs (Intel Xeon).", "Our DFT code, r²SCAN+SOC single point with band energies (8 atoms, 4×4×4 k-mesh, bands at 10 k-points): 10 s on 4 vCPUs (Intel Xeon).", "Our DFT code, r²SCAN+SOC single point with band energies (8 atoms, 4×4×4 k-mesh, with a search for the band edges over many further k-points): 6 s on 16 vCPUs (Intel Xeon).", "Together these used 6.1 vCPU-minutes."]}}